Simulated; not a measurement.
{"formula": "LiBaPuTe3", "space_group": "Cmcm", "property": "band gap", "method": {"name": "HSE06, without phonons or spin–orbit coupling", "program": "dft", "known_error": "We have no test on such magnets, and in our tests on four magnetic dioxides of actinides HSE06 missed the measured gap by 0.3 eV on average."}, "notes": ["Whether the gap is direct is judged in the zone of the magnetic cell, which is twice as large as the crystal's primitive cell and folds its bands.", "Spin–orbit coupling, which is left out, splits a partly filled f shell, and may change this gap markedly.", "The remaining notes are on the crystal's structure and ground state.", "A partly filled 5f shell has several states in r²SCAN, and a calculation can end in one that is up to 0.1 eV per atom above the lowest, with another gap and another ranking of the magnetic orders.", "r²SCAN+rVV10 can choose the wrong magnetic order, or give one to a crystal that really has none."], "caution": "The crystal's structure or ground state is in some doubt; see the notes after the results.", "structure": {"cell": {"a": 4.623, "b": 14.78, "c": 11.613}, "sites": [["Li", "4c", 0, 0.4739, 0.25], ["Ba", "4c", 0, 0.7506, 0.25], ["Pu", "4a", 0, 0, 0], ["Te", "4c", 0, 0.0752, 0.25], ["Te", "8f", 0, 0.3622, 0.0604]], "relaxed_in": "r²SCAN+rVV10", "starting_structure": "a calculated one from the Open Quantum Materials Database"}, "values": {"band_gap_eV": 1.65, "gap_type": "indirect", "least_direct_gap_eV": 2.09, "band_gap_with_spin_orbit_eV": null}, "ground_state": {"method": "r²SCAN+rVV10", "program": "dft", "energy_above_hull_meV_per_atom": 0, "band_gap_eV": 0.82, "band_gap_with_spin_orbit_eV": 0.69, "magnetic_order": "antiferromagnetic"}, "notes_on_the_results": {"notes": ["HSE06 with spin–orbit coupling isn't set up here for magnets. The change that the coupling makes in r²SCAN+rVV10 would leave a gap of 1.52 eV, but what it does to this partly filled shell there needn't hold in HSE06.", "The remaining notes are on the crystal's structure and ground state.", "The ground state's moments on plutonium are the spins alone, without the orbital moments that spin–orbit coupling brings. The real moments on plutonium, and their order, may be quite different, or they may vanish.", "In rougher runs, whose k-points may differ, another magnetic order lies only 3.8 meV per Pu above the one that is given, and has a gap in r²SCAN+rVV10 that is about 0.3 eV narrower.", "The ground state's band edges weren't searched for again with spin–orbit coupling, so its gap with that may be too wide."]}, "run_times": {"this_property": ["HSE06 single point with band energies, 2 runs (24 atoms, 12 k-points, bands at 7 k-points, spin-polarised): 25 to 76 min each on 32 vCPUs (Intel Xeon).", "PBEsol+U single point, 2 runs (24 atoms, 4 k-points, spin-polarised): 38 s to 2.6 min each on 4 vCPUs (Intel Xeon).", "PBEsol+U search for the lowest filling of the orbitals (24 atoms, 4 k-points, spin-polarised, light settings): 7.3 min on 4 vCPUs (Intel Xeon).", "HSE06 single point with band energies, with its SCF unconverged (24 atoms, 12 k-points, bands at 7 k-points, spin-polarised): 6.8 min on 32 vCPUs (Intel Xeon).", "Together these used 58 vCPU-hours."]}}